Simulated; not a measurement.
{"formula": "RhAs2", "space_group": "P2_1/c", "property": "point defect", "of": {"defect": "interstitial H"}, "method": {"name": "HSE06 supercell at one k-point, with the atoms held where r²SCAN left them after a search in PBEsol, and corrected for its size", "program": "VASP 6.6.1, with our DFT code for the band gap and the permittivities, and pydefect 0.10.1 for the correction", "known_error": "Hydrogen's levels were 0.09 eV from measured ones on average in eight semiconductors."}, "notes": ["Charges from +1 to −1 were calculated, in a supercell of 72 atoms whose images lie 11.3 Å apart. There, at one mean-value k-point, away from Γ, VASP relaxed 14 defect structures with PBEsol, and then, with r²SCAN, the best at each charge that the defect held. A relaxation stops, often at its first step in the second functional, once it is predicted to gain under 4 meV more in the first or 8 meV in the second, and that gain is counted. One that runs out of steps may have up to 50 meV left. The size correction (after Kumagai and Oba) uses a static permittivity of 28 to 30 by axis, from our DFT code's perturbation theory with r²SCAN. That functional gives this crystal a direct gap of only 0.54 eV, so the permittivity is a rough one, from a coarse k-mesh that avoids the points of high symmetry.", "Only its likeliest places were calculated, so a lower one may have been missed. Only the nearest neighbours are listed, so longer bonds may be left out."], "caution": "Some of these results are doubtful; see the notes after them.", "structure": {"cell": {"a": 6.092, "b": 6.106, "c": 6.178, "beta": 114.17}, "sites": [["Rh", "4e", 0.2278, 0.0009, 0.2114], ["As", "4e", 0.1614, 0.1291, 0.8182], ["As", "4e", 0.3434, 0.6274, 0.1311]], "relaxed_in": "r²SCAN", "starting_structure": "a calculated one from the Materials Project"}, "values": {"host_band_gap_eV": 0.72, "stable_charges": [1, -1], "further_charges_may_be_stable": true, "transition_levels": [{"charges": "+1/-1", "above_valence_band_eV": 0.64, "below_conduction_band_eV": 0.09}]}, "ground_state": {"method": "r²SCAN", "program": "our DFT code", "energy_above_hull_meV_per_atom": 0, "magnetic_order": "none"}, "notes_on_the_results": {"notes": ["VASP then ran HSE06 on two of the defect's structures and on the perfect cell, with the atoms held. Those are the states that were stable in r²SCAN or might become so, and the hybrid hasn't tested any other charge. The valence-band top is the perfect cell's highest level, moved by r²SCAN's step from its k-point to the true top, and the gap of 0.7 eV is HSE06's by our DFT code.", "As the Fermi level rises through the gap, the defect's charge goes from +1 to −1. (+1/−1) lies 0.64 eV above the valence-band top and 0.09 eV below the conduction-band bottom. It takes more than one electron at once, but there the charge 0 lies 0.07 eV higher by a hydrogen-like estimate, so near that a negative U isn't shown.", "Counting from the valence-band top, the study from r²SCAN's energies, in the same gap, has (+1/−1) at 0.69 eV.", "At a charge of +1, it has 1 Rh at 1.60 Å and 1 As at 1.90 Å. At a charge of −1, it has 1 As at 1.62 Å and 1 Rh at 1.68 Å.", "The level (+1/−1) lies so near the conduction-band bottom that the charge −1 may not be stable.", "The remaining notes are on the crystal's structure and ground state.", "An estimate puts this formula's other structure higher. It rests on a stored DFT result in ABINIT's r²SCAN, shifted by a fit to the scale of our DFT code's r²SCAN. Only the shift depends on a structure that a learned potential relaxed.", "In r²SCAN, a gap as narrow as this crystal's is often half the real one, or less."]}, "run_times": {"this_property": ["Our DFT code, r²SCAN single point (12 atoms, 48 k-points): 6 s on 4 vCPUs (AMD EPYC).", "Our DFT code, HSE06 single point with band energies (12 atoms, 72 k-points, bands at 7 k-points): 2.9 min on 16 vCPUs (AMD EPYC).", "Our DFT code, r²SCAN single point with band energies (12 atoms, 96 k-points, bands at 4 k-points): 9 s on 4 vCPUs (AMD EPYC).", "Our DFT code, r²SCAN DFPT permittivity and Born charges with their ground state (12 atoms, 40 k-points): 3.3 min on 16 vCPUs (AMD EPYC).", "Our DFT code, r²SCAN DFPT Γ-point phonons with their ground state (12 atoms, 40 k-points): 11 min on 16 vCPUs (AMD EPYC).", "pydefect, finite-size charge corrections, 17 runs: 2 to 3 s each on 4 vCPUs (AMD EPYC), summing to 50 s.", "Its runs, timed or not, include those on the perfect crystal, and the semilocal search for the defect's structures."]}}